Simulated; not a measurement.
{"formula": "BaZn2(AsO4)2", "space_group": "P2_1/c", "property": "point defect", "of": {"defect": "K on Ba's site"}, "method": {"name": "HSE06 supercell at one k-point, with the atoms held where r²SCAN left them after a search in PBEsol, and corrected for its size", "program": "VASP 6.6.1, with our DFT code for the band gap and the permittivities, and pydefect 0.10.1 for the correction", "known_error": "Only two deep acceptors' levels were checked, which were 0.06 and 0.13 eV deeper than measured; it binds localised holes less deeply than our study in r²SCAN, by up to 2 eV in the widest gaps."}, "notes": ["Charges from +1 to −1 were calculated, in a supercell of 104 atoms whose images lie 12.7 Å apart. There, at one mean-value k-point, away from Γ, VASP relaxed ten defect structures with PBEsol, and then, with r²SCAN, the best at each charge that the defect held. A relaxation stops, often at its first step in the second functional, once it is predicted to gain under 4 meV more in the first or 8 meV in the second, and that gain is counted. One that runs out of steps may have up to 50 meV left. The size correction (after Kumagai and Oba) uses a static permittivity of 7.2 to 7.5 by axis.", "This K has no valence electron left to give once the defect's charge is −1, so at +1 the further holes are on the host's atoms. Only the nearest neighbours are listed, so longer bonds may be left out.", "The remaining notes are on the crystal's structure and ground state.", "The gap in r²SCAN is typically 20 to 30% too narrow, by our tests."], "caution": "Some of these results are doubtful; see the notes after them.", "structure": {"cell": {"a": 8.831, "b": 10.027, "c": 9.405, "beta": 91.41}, "sites": [["Ba", "4e", 0.2491, 0.0855, 0.1097], ["Zn", "4e", 0.0804, 0.6857, 0.0568], ["Zn", "4e", 0.4291, 0.0758, 0.7194], ["As", "4e", 0.0598, 0.0861, 0.7431], ["As", "4e", 0.4476, 0.7007, 0.067], ["O", "4e", 0.0093, 0.0638, 0.3076], ["O", "4e", 0.06, 0.1958, 0.6081], ["O", "4e", 0.0547, 0.6308, 0.6226], ["O", "4e", 0.2364, 0.08, 0.8174], ["O", "4e", 0.282, 0.6424, 0.0018], ["O", "4e", 0.4195, 0.1942, 0.5594], ["O", "4e", 0.4383, 0.6381, 0.6206], ["O", "4e", 0.4903, 0.1032, 0.2959]], "relaxed_in": "r²SCAN", "starting_structure": "a measured one from the Crystallography Open Database"}, "values": {"host_band_gap_eV": 5.2, "stable_charges": [1, -1], "further_charges_may_be_stable": true, "transition_levels": [{"charges": "+1/-1", "above_valence_band_eV": 0.8, "below_conduction_band_eV": 4.39}]}, "ground_state": {"method": "r²SCAN", "program": "our DFT code", "energy_above_hull_meV_per_atom": 0, "magnetic_order": "none"}, "notes_on_the_results": {"notes": ["VASP then ran HSE06 on three of the defect's structures and on the perfect cell, with the atoms held. Those are the states that were stable in r²SCAN or might become so, and the hybrid hasn't tested any other charge. The valence-band top is the perfect cell's highest level, moved by r²SCAN's step from its k-point to the true top, and the gap of 5.2 eV is HSE06's by our DFT code.", "As the Fermi level rises through the gap, the defect's charge goes from +1 to −1. (+1/−1) lies 0.80 eV above the valence-band top and 4.39 eV below the conduction-band bottom. It takes more than one electron at once, but there the charge 0 lies 0.07 eV higher, so near that a negative U isn't shown.", "Counting from the valence-band top, the study from r²SCAN's energies, in the same gap, has (+1/0) unsettled at 0.04 eV; (0/−1) at 1.49 eV. That study's energy at a charge of 0 isn't plain r²SCAN's, whose self-interaction tends to spread a carrier. The trapped hole's energy is taken from its orbital, as calculated in the same structure without that carrier.", "At a charge of −1, it has 7 O at 2.74 to 2.89 Å, where Ba had 7 O at 2.72 to 2.86 Å. At a charge of +1, it has 7 O at 2.70 to 2.89 Å, where Ba had 7 O at 2.72 to 2.86 Å, and 3 O atoms have moved 0.7 to 1.0 Å off their sites, and two O have formed a bond of 1.52 Å.", "At a charge of +1, HSE06 leaves a force of 1.4 eV/Å, net of any in the perfect cell, on an atom, so that state might gain up to some tenths of an eV by relaxing. With self-interaction taken out, the study in r²SCAN traps a hole 1.49 eV from the valence-band top, at a charge of 0. Methods can differ by half an eV or more on such a carrier, even on one structure.", "HSE06 often makes so wide a gap too narrow, by a few tenths of an eV or, in the widest, by over 2 eV, so levels may lie further from one edge or both than is given, and one just inside the true gap may be missed."]}, "run_times": {"this_property": ["Our DFT code, r²SCAN single point (52 atoms, 16 k-points): 13 s on 16 vCPUs (AMD EPYC).", "Our DFT code, HSE06 single point (52 atoms, 8 k-points): 4.2 min on 32 vCPUs (AMD EPYC).", "Our DFT code, r²SCAN single point with band energies (52 atoms, 24 k-points, bands at 4 k-points): 19 s on 16 vCPUs (AMD EPYC).", "Our DFT code, r²SCAN DFPT Γ-point phonons, permittivity and Born charges with their ground state (52 atoms, 16 k-points, further k-points of its own for the field's response): 4.8 min on 16 vCPUs (AMD EPYC).", "pydefect, finite-size charge corrections, 21 runs: 2 to 3 s each on 4 vCPUs (AMD EPYC), summing to 48 s.", "Its runs, timed or not, include those on the perfect crystal, and the semilocal search for the defect's structures."]}}